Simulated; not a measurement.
{"formula": "Cs2BaZnF6", "space_group": "Fm-3m", "property": "relaxed structure and formation energy", "method": {"name": "r²SCAN", "program": "dft", "known_error": "On oxides and halides in our tests, it missed measured formation enthalpies by 0.07 eV per atom and volumes by 1% on average. Its competing phases and elements may have used any of our builds. Put on one zero, their energies agreed within 0.13 meV per atom in nine of ten, but about one magnetic run in fifty ended in another state."}, "notes": ["A learned potential took the relaxation's first steps, and DFT finished it. No distortion of lower symmetry was looked for, except any that an order of spins or orbitals brings, so the crystal may be unstable against one.", "The hull is built from a list of measured and predicted phases of these elements, in the same method. Most of those were relaxed by a learned potential and then loosely by DFT, which in a few left the potential's cell as it was.", "The formation energy is relative to bcc Cs, bcc Ba, hcp Zn and F₂ molecules.", "Our list of phases has no other structure of this formula, so none was compared.", "The gap of a halide in r²SCAN is typically 25 to 35% too narrow, by our tests."], "structure": {"cell": {"a": 9.175}, "sites": [["Cs", "8c", 0.25, 0.25, 0.25], ["Ba", "4a", 0, 0, 0], ["Zn", "4b", 0.5, 0.5, 0.5], ["F", "24e", 0.2768, 0, 0]], "relaxed_in": "r²SCAN", "before_relaxation": {"source": "a calculated one from the Alexandria database", "space_group": "Fm-3m", "cell": {"a": 9.335}, "sites": [["Cs", "8c", 0.25, 0.25, 0.25], ["Ba", "4a", 0, 0, 0], ["Zn", "4b", 0.5, 0.5, 0.5], ["F", "24e", 0.2757, 0, 0]]}}, "values": {"formation_energy_eV_per_atom": -3.204, "energy_above_hull_meV_per_atom": 38, "cohesive_energy_eV_per_atom": 4.22, "band_gap_eV": 6.01, "gap_is_direct": false, "least_direct_gap_eV": 6.51, "density_g_per_cm3": 5.01, "volume_Å3_per_atom": 19.31, "magnetic_order": "none", "dimensions_of_bonding": 3, "is_polar": false, "nearest_neighbours_Å": {"Zn–F": 2.05, "Ba–F": 2.54, "Cs–F": 3.25}, "neighbours": {"Cs": "12 F at 3.25 Å [CsF₁₂ cuboctahedron]", "Ba": "6 F at 2.54 Å [BaF₆ octahedron]", "Zn": "6 F at 2.05 Å [ZnF₆ octahedron]", "F": "1 Zn at 2.05 Å, 1 Ba at 2.54 Å and 4 Cs at 3.25 Å"}, "shortest_distances_of_other_pairs_Å": {"Cs–Ba": 3.97, "Cs–Zn": 3.97}, "lowest_mixture_of_other_formulas": [{"formula": "Cs2ZnF4", "space_group": "I4/mmm", "share_of_atoms": 0.7, "formation_energy_eV_per_atom": -2.839, "structure_is_by_analogy": true}, {"formula": "BaF2", "space_group": "Fm-3m", "share_of_atoms": 0.3, "formation_energy_eV_per_atom": -4.183, "structure_is_from": "the Materials Project"}], "energy_above_that_mixture_meV_per_atom": 38}, "notes_on_the_results": {"notes": ["Through its 6 F, Ba shares corners with 6 Zn. Through its 6 F, Zn shares corners with 6 Ba. That count leaves out Cs.", "No moments survive from a start with parallel spins.", "The band gap is indirect, from L to Γ. The least direct gap lies at a point near k = (0.1, 0, 0). Here k is in the reciprocal axes of the conventional cell."]}, "run_times": {"relaxation_and_ground_state": ["The learned potential PET-MAD, first guess at the structure, which DFT may not use (10 atoms): 13 s on 4 vCPUs (AMD EPYC).", "r²SCAN single point, 2 runs (10 atoms): 9 s (6×6×6 k-mesh) and 13 s (4×4×4 k-mesh, spin-polarised) on 4 vCPUs (Intel Xeon).", "r²SCAN relaxation (10 atoms, 4×4×4 k-mesh, 4 steps): 18 s on 4 vCPUs (Intel Xeon).", "r²SCAN single point with band energies, 3 runs (10 atoms, 4×4×4 k-mesh): from 5 s (bands at 12 k-points) to 16 s (bands at 32 k-points) on 4 vCPUs (Intel Xeon), summing to 34 s.", "Together these used 5.8 vCPU-minutes."]}}